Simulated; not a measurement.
{"material": "amorphous Si₇₇C₁₅H₈ at 2.190 g/cm³", "family": "covalent amorphous films", "design": {"base": "Si", "second": "C", "second_percent": 15, "third": "H", "third_percent": 8, "fourth": null, "fourth_percent": 0, "packing": 93}, "nominal_atomic_percent": {"C": 15.0, "H": 8.0, "Si": 77.0}, "method": "One cell of this glass, which learned potentials quenched from the melt and DFT then relaxed. One cell's values scatter about the glass's. Springs hindered gas molecules from forming while it was hot, and where there is Si they also hinder any O from bonding to C or H. The density is an input. So fast a quench leaves far more dangling bonds than a real film has, and the composition may really crystallise or unmix. VASP then calculated the cells in r²SCAN+rVV10 at one k-point, without spin. A cell counts as relaxed if no force is over 0.15 eV/Å. A learned potential proposes how the ions follow a strain or a field, and directions in which it slides are pinned. That can leave one cell's modulus a fifth too high. The moduli are Voigt's averages, an upper bound. Neighbours are counted within 0.4 Å of the sum of their covalent radii but not across four-membered rings, and their means are over the atoms other than hydrogen. The mean bond length averages each kind of bond's median, and leaves out bonds to hydrogen. The formation energy is from the elements' crystals and molecules, whose runs had their own cutoff and k-meshes, with no correction. The electrons' responses are plain r²SCAN's. The spectrum is of independent electrons on a finer mesh, with the empty bands raised by HSE06's shift. The index is at 633 nm, from ε∞ in a finite field, with that spectrum's dispersion. A defect's absorption can pull a cell's index below √ε∞.", "check_against_measurements": {"summary": "Against measurements on deposited films, at their measured densities, this method's mean error, and its root-mean-square error in a change, were: Young's modulus 15% high and 31% (9 cases, and 4 with no value); index 31% high and 76% (10 cases, and 7 with no value); dielectric constant κ 4% low and 23% (13 cases, and 1 with no value). Over amorphous materials of all sorts, they were 1% high and 2% for 50 bond lengths, and 1% high and 13% for 53 coordination numbers. The index did no better than predicting no change. No formation energy or thermal conductivity was compared.", "properties": {"Young's modulus": {"bar": "missed, with an error in a change of 31%, against a bar of 22% and 143% for predicting no change", "least_change_taken_as_resolved": "37%"}, "dielectric constant κ": {"bar": "missed, with an error in a change of 23%, against a bar of 15% and 40% for predicting no change", "least_change_taken_as_resolved": "27%"}, "mean bond length": {"bar": "missed, with an error in a change of 2.7% among films, against a bar of 2% and 22% for predicting no change", "least_change_taken_as_resolved": "4%"}, "mean coordination number": {"bar": "missed, with an error in a change of 13% (15% among films), against a bar of 10% and 69% for predicting no change", "least_change_taken_as_resolved": "17%"}}, "failed": {"refractive index": "an error in a change of 76%, against a bar of 3.5% and 18% for predicting no change"}}, "atoms_in_the_cell": {"C": 16, "H": 8, "Si": 81}, "density_g_per_cm3": 2.19, "youngs_modulus_gpa": 101.392, "mean_coordination": 3.876, "mean_bond_length_angstrom": 2.231, "formation_energy_ev_per_atom": 0.257, "pressure_gpa": -3.239, "bulk_modulus_gpa": 56.513, "shear_modulus_gpa": 42.212, "hse06_gap_between_levels_at_gamma_ev": 0.154, "failures": ["It gave no response to a field. Its gap in r²SCAN is under 0.25 eV, which is too narrow for a finite field."], "structure_from_the_learned_potential": {"cubic_cell_side_angstrom": 12.335, "positions_angstrom": {"C": [[3.134, 1.217, 9.139], [1.836, 1.521, 12.126], [5.821, 0.001, 0.967], [2.64, 11.601, 1.82], [11.916, 12.139, 0.617], [0.558, 12.187, 9.906], [3.48, 11.509, 11.33], [4.837, 2.139, 11.469], [1.535, 9.168, 0.153], [3.842, 2.057, 2.064], [12.252, 3.582, 5.764], [1.895, 4.225, 3.414], [5.828, 12.141, 10.005], [5.058, 11.583, 3.596], [0.848, 1.505, 2.753], [2.905, 4.368, 0.31]], "H": [[9.152, 3.8, 0.5], [8.077, 7.361, 0.892], [6.07, 6.631, 2.282], [7.528, 3.801, 4.946], [5.647, 7.919, 3.966], [8.618, 1.196, 10.707], [9.813, 5.043, 2.843], [9.176, 8.14, 3.426]], "Si": [[8.013, 1.036, 3.246], [7.361, 7.651, 10.045], [6.076, 3.375, 0.059], [6.71, 10.283, 7.31], [12.291, 1.648, 9.499], [5.085, 0.209, 11.671], [4.029, 10.536, 4.657], [9.405, 8.545, 4.848], [6.242, 7.938, 6.96], [2.24, 0.406, 10.667], [0.344, 2.59, 11.593], [3.015, 6.862, 4.919], [7.094, 1.403, 1.141], [0.156, 9.082, 11.312], [0.744, 6.873, 5.762], [9.263, 4.199, 9.64], [1.055, 8.16, 1.58], [8.93, 10.799, 0.388], [10.51, 9.524, 8.665], [10.921, 7.135, 11.519], [5.116, 3.375, 2.627], [9.639, 12.158, 5.954], [4.434, 10.81, 9.829], [2.929, 7.206, 2.599], [5.329, 1.623, 6.008], [5.191, 8.615, 10.501], [10.726, 3.681, 6.652], [7.46, 4.422, 8.095], [11.716, 8.923, 5.241], [0.039, 9.674, 3.1], [8.258, 4.419, 11.803], [0.501, 6.57, 8.186], [1.335, 4.742, 11.613], [8.377, 7.086, 6.302], [2.955, 10.335, 0.397], [11.479, 2.336, 2.576], [1.172, 2.298, 6.198], [0.37, 4.806, 4.46], [3.569, 4.656, 4.234], [8.671, 4.747, 6.124], [4.96, 1.59, 9.622], [6.862, 11.318, 3.553], [1.972, 10.998, 3.519], [12.276, 6.066, 0.862], [8.482, 0.955, 7.813], [3.336, 2.632, 5.382], [9.15, 7.672, 8.456], [4.93, 7.018, 1.406], [8.872, 0.797, 12.124], [6.643, 2.571, 4.293], [0.447, 8.849, 9.024], [6.703, 10.674, 1.28], [4.518, 5.279, 12.173], [0.924, 11.107, 8.337], [3.162, 11.903, 8.127], [8.11, 10.467, 5.379], [6.071, 6.252, 8.654], [0.621, 0.518, 4.368], [10.992, 1.481, 0.478], [2.382, 2.425, 3.215], [2.075, 5.128, 9.338], [4.804, 8.312, 5.131], [4.183, 6.291, 10.017], [2.178, 5.149, 1.847], [11.759, 11.356, 11.209], [7.492, 11.605, 9.203], [6.463, 2.343, 7.918], [9.507, 10.795, 10.441], [1.888, 2.551, 8.484], [5.056, 9.13, 0.471], [10.312, 0.591, 3.741], [4.326, 0.163, 2.184], [8.549, 6.793, 11.929], [10.865, 11.212, 1.915], [11.39, 10.764, 6.851], [10.242, 2.349, 8.553], [3.338, 2.524, 0.263], [10.705, 6.127, 9.337], [4.843, 11.682, 6.527], [1.258, 0.439, 1.238], [11.258, 4.729, 2.621]]}}, "structure_relaxed_by_dft": {"cubic_cell_side_angstrom": 12.335, "positions_angstrom": {"C": [[3.132, 1.246, 9.159], [1.829, 1.53, 12.138], [5.798, 12.312, 0.976], [2.634, 11.585, 1.821], [11.916, 12.129, 0.64], [0.554, 12.199, 9.921], [3.472, 11.504, 11.328], [4.851, 2.141, 11.477], [1.566, 9.107, 0.127], [3.85, 2.065, 2.052], [12.264, 3.619, 5.795], [1.871, 4.233, 3.398], [5.82, 12.134, 9.991], [5.017, 11.569, 3.623], [0.85, 1.497, 2.792], [2.915, 4.377, 0.309]], "H": [[9.217, 3.832, 0.509], [8.077, 7.412, 0.873], [6.091, 6.62, 2.279], [7.556, 3.683, 4.862], [5.69, 7.931, 3.961], [8.642, 1.185, 10.678], [9.793, 5.06, 2.827], [9.183, 8.148, 3.414]], "Si": [[8.002, 0.954, 3.195], [7.35, 7.68, 10.033], [6.08, 3.407, 0.076], [6.706, 10.275, 7.307], [12.284, 1.671, 9.543], [5.078, 0.206, 11.674], [3.992, 10.501, 4.691], [9.403, 8.552, 4.839], [6.258, 7.925, 6.961], [2.242, 0.418, 10.679], [0.307, 2.592, 11.644], [3.026, 6.867, 4.926], [7.085, 1.376, 1.125], [0.166, 9.105, 11.298], [0.73, 6.888, 5.743], [9.248, 4.206, 9.652], [1.078, 8.109, 1.567], [8.92, 10.831, 0.404], [10.529, 9.535, 8.653], [10.91, 7.169, 11.494], [5.17, 3.364, 2.586], [9.618, 12.144, 5.953], [4.411, 10.833, 9.808], [2.971, 7.225, 2.609], [5.352, 1.607, 5.984], [5.162, 8.637, 10.462], [10.729, 3.699, 6.688], [7.46, 4.416, 8.087], [11.71, 8.932, 5.239], [0.024, 9.617, 3.078], [8.276, 4.424, 11.831], [0.49, 6.582, 8.178], [1.299, 4.743, 11.653], [8.395, 7.087, 6.299], [2.949, 10.322, 0.394], [11.461, 2.315, 2.645], [1.222, 2.364, 6.23], [0.361, 4.824, 4.449], [3.578, 4.659, 4.23], [8.707, 4.775, 6.136], [4.964, 1.603, 9.63], [6.822, 11.261, 3.546], [1.943, 10.961, 3.51], [12.242, 6.069, 0.839], [8.478, 0.943, 7.814], [3.342, 2.598, 5.333], [9.15, 7.703, 8.454], [4.958, 7.013, 1.396], [8.883, 0.831, 12.113], [6.655, 2.501, 4.233], [0.456, 8.857, 9.01], [6.696, 10.643, 1.272], [4.528, 5.3, 12.138], [0.915, 11.134, 8.331], [3.138, 11.958, 8.106], [8.086, 10.449, 5.366], [6.087, 6.243, 8.666], [0.682, 0.53, 4.441], [10.985, 1.488, 0.533], [2.397, 2.432, 3.2], [2.037, 5.141, 9.368], [4.829, 8.3, 5.126], [4.167, 6.308, 9.998], [2.26, 5.163, 1.87], [11.756, 11.369, 11.219], [7.491, 11.589, 9.205], [6.465, 2.331, 7.913], [9.533, 10.809, 10.442], [1.866, 2.572, 8.528], [5.048, 9.128, 0.463], [10.287, 0.554, 3.754], [4.308, 0.169, 2.196], [8.538, 6.815, 11.916], [10.857, 11.188, 1.937], [11.388, 10.8, 6.835], [10.227, 2.343, 8.575], [3.345, 2.522, 0.262], [10.684, 6.137, 9.332], [4.827, 11.664, 6.53], [1.256, 0.436, 1.25], [11.237, 4.725, 2.63]]}}, "run_times": ["melt and quenches on learned NEPs in LAMMPS, and an anneal on PET-MAD-S 1.6, 6 runs (105 to 110 atoms): 3,379 to 4,289 s each on 4 vCPUs (AMD EPYC).", "r²SCAN+rVV10 relaxation in VASP, 6 runs (105 to 110 atoms): 366 to 1,423 s each on 16 vCPUs (AMD EPYC, Intel Xeon).", "r²SCAN response to a field in VASP, with no result, 2 runs: 57 to 76 s each on 16 vCPUs (Intel Xeon).", "r²SCAN+rVV10 elastic constants in VASP, 6 runs (105 to 110 atoms): 937 to 2,187 s each on 16 vCPUs (AMD EPYC, Intel Xeon).", "HSE06 levels in VASP, 4 runs (105 to 110 atoms): 118 to 738 s each on 16 vCPUs (AMD EPYC, Intel Xeon).", "r²SCAN optical spectrum in VASP, 4 runs (105 to 110 atoms): 410 to 1,276 s each on 16 vCPUs (AMD EPYC, Intel Xeon).", "r²SCAN response to a field in VASP, 2 runs (105 to 110 atoms): 998 to 2,718 s each on 16 vCPUs (AMD EPYC, Intel Xeon).", "r²SCAN+rVV10 force constants in VASP (105 atoms): 934 s on 16 vCPUs (AMD EPYC).", "r²SCAN+rVV10 force constants in VASP, with no result: 544 s on 16 vCPUs (AMD EPYC)."]}